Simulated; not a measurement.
{"formula": "BaAlSiH", "space_group": "P3m1", "property": "surface energy and band edges", "of": {"face": "(0 0 0 1)", "terminations": ["half a plane of Ba, with H at 0.70 Å beneath it as cut", "half a plane of Ba, with Si at 2.41 Å beneath it as cut"]}, "method": {"name": "r²SCAN on a slab", "program": "dft"}, "notes": ["The cut leaves half of one plane on each side, and a face that ends in a whole plane can have very different values.", "The slab's two sides differ, so its energy and stress are their means, and any pair of numbers is in the order of the terminations.", "The slab is bare and stoichiometric. A learned potential (PET-OMat) chose its cut."], "caution": "Some of these results are doubtful; see the notes after them.", "values": {"mean_surface_energy_J_per_m2": null, "ionisation_energy_eV": null, "electron_affinity_eV": null}, "structure": {"cell": {"a": 4.318, "c": 5.257}, "sites": [["Ba", "1a", 0, 0, 0], ["Al", "1b", "1/3", "2/3", 0.4622], ["Si", "1c", "2/3", "1/3", 0.5419], ["H", "1b", "1/3", "2/3", 0.1338]], "relaxed_in": "r²SCAN", "starting_structure": "a calculated one from the Materials Project", "slab": {"atoms": 32, "thickness_A": 21.0, "surface_cell": {"a": 4.32, "b": 7.48, "gamma": 90.0}}}, "ground_state": {"method": "r²SCAN", "program": "dft", "energy_above_hull_meV_per_atom": 0, "magnetic_order": "none"}, "notes_on_the_results": {"notes": ["Those differ slightly, which adds to the error of any difference between the runs, and can by itself fail a check.", "As cut, the slab has an electric field inside, from a polar cut or from charge that passes between its sides, and it wasn't relaxed. Another termination of this face needn't have one. Such a field tilts a slab's levels, and makes its energy depend on its thickness. So its figures are unreliable, and none is given as a value.", "The cut breaks 9.3 Ba–H (2.59 Å) and 9.3 Ba–Si (3.47 Å) bonds per nm², besides 9.3 Ba–Al (3.48 Å) contacts, for the two new faces together.", "The remaining notes are on the crystal's structure and ground state.", "At its size, the gap in r²SCAN is typically 20 to 40% too narrow, by our tests, and can be under half the real one."], "on_the_method": {"known_error": "None applies, since it gives no value."}}, "run_times": {"this_property": ["The learned potential PET-OMat, first guess at the structure, which DFT may not use (4 atoms): 7 s on 4 vCPUs (AMD EPYC).", "The learned potential PET-OMat, screening and relaxations of candidate slabs, 5 runs (at most 128 atoms): from 25 s (1 face) to 2.7 min (13 faces) on 16 vCPUs (AMD EPYC), summing to 4.8 min.", "r²SCAN single point, 19 runs: from 6 s (4 atoms, 120 k-points) to 91 s (4 atoms, 2,288 k-points) on 4 vCPUs (Intel Xeon), summing to 11 min.", "r²SCAN single point, 12 runs: from 12 s (16 atoms, 169 k-points, cell with vacuum) to 1.9 min (56 atoms, 65 k-points, cell with vacuum) on 16 vCPUs (Intel Xeon), summing to 10 min.", "r²SCAN single point, 2 runs (32 atoms, cell with vacuum): 31 s (15 k-points) and 2.5 min (104 k-points) on 16 vCPUs (Intel Xeon).", "r²SCAN relaxation in a fixed cell, 7 runs (cell with vacuum): from 13 s (16 atoms, 16 k-points, 6 steps) to 61 s (40 atoms, 15 k-points, 6 steps) on 16 vCPUs, summing to 4.7 min.", "r²SCAN single point with band energies, 2 runs (cell with vacuum): 25 s (24 atoms, 42 k-points, bands at 33 k-points) and 96 s (40 atoms, 24 k-points, bands at 29 k-points) on 16 vCPUs (Intel Xeon).", "r²SCAN single point with band energies, 2 runs (4 atoms, bands at 1 k-point): 5 s (100 k-points) and 6 s (240 k-points) on 4 vCPUs (Intel Xeon).", "HSE06 single point with band energies (4 atoms, 240 k-points, bands at 4 k-points): 49 s on 16 vCPUs (Intel Xeon).", "HSE06 single point, 3 runs (cell with vacuum): from 35 s (16 atoms, 16 k-points) to 55 s (28 atoms, 12 k-points) on 16 vCPUs (Intel Xeon), summing to 2.2 min.", "Together these used 8.2 vCPU-hours.", "These runs were for 7 cuts of its faces together."]}}